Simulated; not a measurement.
{"formula": "LaTi0.25Ga0.75O3", "space_group": "Pnma", "property": "random alloy", "of": {"alloy": "LaTi1-xGaxO3", "x": 0.75}, "method": {"name": "r²SCAN+U (U = 1.4 eV on Ti) on a special quasirandom cell of 80 atoms, at 0 K and without the entropy of mixing; the gap is HSE06's without spin–orbit coupling, from that cell's highest filled level to its lowest empty one", "program": "The DFT code, and icet 4.0 for the arrangement", "known_error": "In our tests on seven magnetic oxides of Ti or V, HSE06's gap was 0.9 to 2.2 eV wider than the measured one."}, "notes": ["The gap is that of one small arrangement, whose outermost levels may lie on a few atoms, so it can differ in a larger cell.", "In our tests two codes' mixing energies differed by up to 1.3 meV per atom, which here would be 0.03 eV in the interaction parameter.", "HSE06 can hold up the moments of an open d shell, and open a false gap in a compound that is really a metal, or make a real gap far too wide.", "r²SCAN+U can choose the wrong magnetic order for an end member, or give one to a crystal that really has none.", "The cell holds only 4 Ti atoms, so it is a rough stand-in for a random alloy.", "The distances are means over each shared site's 6 nearest atoms."], "caution": "Some of these results are doubtful; see the notes after them.", "values": {"band_gap_eV": 2.49, "mixing_energy_meV_per_atom": 5.1, "interaction_parameter_eV_per_shared_site": 0.137, "formation_energy_eV_per_atom": -3.18, "net_spin_moment_μB_per_atom": 0.0, "mean_sizes_of_spin_moments_in_atomic_spheres_μB": {"Ti": 0.65}, "density_g_per_cm3": 6.93, "volume_Å3_per_atom": 12.04, "volume_above_vegards_law_percent": 0.2, "mean_nearest_neighbour_distances_Å": {"Ti–O": 2.03, "Ga–O": 1.99}}, "structure": {"cell": {"a": 5.529, "b": 7.841, "c": 5.555}, "sites": [["La", "4c", 0.0296, 0.25, 0.494], [{"Ti": 0.25, "Ga": 0.75}, "4a", 0, 0, 0], ["O", "4c", 0.491, 0.25, 0.5733], ["O", "8d", 0.2182, 0.5389, 0.7207]], "relaxed_in": "r²SCAN+U", "starting_structure": "one between the relaxed LaTiO3 and LaGaO3, both begun in the structure of LaTiO3, which is a measured one from the Crystallography Open Database"}, "ground_state": {"method": "r²SCAN+U", "program": "dft", "energy_above_hull_meV_per_atom": 23}, "notes_on_the_results": {"notes": ["Among measured and predicted phases the hull is of LaGaO3 (Pnma), La2Ti2O7 (P2_1), La2TiO5 (Pnma) and Ga, and lies 18 meV per atom below the end members in this structure, from which the mixing energy is taken.", "The cell's spins were started in the antiferromagnetic order that was found for LaTiO3, with its ions' orbitals filled as in the end members. No other start was tried, so a lower state may exist, and a real alloy's spins may be disordered. The mixing energy is taken from each end member's own lowest state, which for LaGaO3 has no moments.", "A U can give moments to a compound with one d electron that really has none, as it does the metal SrVO₃, and VO₂, whose ions really pair. An end member here has similarly small moments, so the alloy's values may share that doubt.", "The structure is the supercell's average, in LaTiO3's symmetry, and the atoms lie up to 0.08 Å from its sites. A learned potential took the relaxation's first steps, and DFT finished it.", "The formation energy is relative to double hcp La, α-Ga, Ti's fitted energy and O₂'s fitted energy."]}, "run_times": {"this_property": ["r²SCAN+U single point, 11 runs (20 atoms): from 8 s (72 k-points, light settings) to 18 s (90 k-points, spin-polarised, light settings) on 4 vCPUs (AMD EPYC), summing to 2.7 min.", "r²SCAN+U single point, 20 runs (spin-polarised): from 9 s (20 atoms, 72 k-points, light settings) to 35 s (20 atoms, 150 k-points) on 16 vCPUs (AMD EPYC), summing to 6.9 min.", "r²SCAN+U search for the lowest filling of the orbitals, 2 runs (20 atoms, 18 k-points, spin-polarised, light settings): 11 to 94 s each on 4 vCPUs (AMD EPYC).", "r²SCAN+U relaxation, 3 runs (20 atoms, spin-polarised): from 22 s (36 k-points, 8 steps) to 52 s (72 k-points, 9 steps) on 16 vCPUs (AMD EPYC), summing to 1.7 min.", "r²SCAN+U single point with band energies, 2 runs (20 atoms, 150 k-points, spin-polarised): 21 s (bands at 43 k-points) and 26 s (bands at 96 k-points) on 16 vCPUs (AMD EPYC).", "The learned potential PET-MAD, first guess at the structure, which DFT may not use (20 atoms): 12 s on 4 vCPUs (AMD EPYC).", "r²SCAN single point, 3 runs (20 atoms): from 16 s (36 k-points, spin-polarised) to 16 s (150 k-points) on 4 vCPUs (AMD EPYC), summing to 48 s.", "r²SCAN relaxation, 2 runs (20 atoms, 36 k-points): 16 s (5 steps) and 17 s (6 steps) on 4 vCPUs (AMD EPYC).", "r²SCAN single point with band energies, 2 runs (20 atoms, 150 k-points): 7 s (bands at 19 k-points) and 10 s (bands at 71 k-points) on 16 vCPUs (AMD EPYC).", "The learned potential PET-OMat, relaxations of the shaken end members, with the choice of their supercell (80 atoms): 45 s on 4 vCPUs (AMD EPYC).", "icet and the learned potential PET-OMat, search for a special quasirandom structure, and its relaxation to start DFT from (80 atoms): 53 s on 4 vCPUs (AMD EPYC).", "r²SCAN+U relaxation, unconverged (80 atoms, 12 k-points, spin-polarised, 7 steps): 6.2 min on 16 vCPUs (AMD EPYC).", "r²SCAN+U relaxation (80 atoms, 12 k-points, spin-polarised, 5 steps): 3.7 min on 16 vCPUs (AMD EPYC).", "r²SCAN+U single point (80 atoms, 48 k-points, spin-polarised): 7.4 min on 16 vCPUs (AMD EPYC).", "r²SCAN+U single point with band energies, 2 runs (80 atoms, 48 k-points, spin-polarised): 8.2 min (bands at 24 k-points) and 10 min (bands at 39 k-points) on 16 vCPUs (AMD EPYC).", "HSE06 single point with band energies (80 atoms, 8 k-points, bands at 1 k-point, spin-polarised): 5.3 min on 32 vCPUs (AMD EPYC).", "Together these used 15 vCPU-hours.", "Its runs, timed or not, include those on its pure end members."]}}